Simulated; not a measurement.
{"formula": "MgCd3S4", "space_group": "P-43m", "property": "point defect", "of": {"defect": "Er on Cd's site"}, "method": {"name": "HSE06 supercell at one k-point, with the atoms held where r²SCAN+rVV10 left them after a search in PBEsol, and corrected for its size, with the 4f electrons of Er held in the core, as many as Er³⁺ has", "program": "VASP 6.6.1, with our DFT code for the band gap and the permittivities, and pydefect 0.10.1 for the correction", "known_error": "This sort of defect wasn't checked systematically, but donors' levels deeper than 0.1 eV were 0.3 eV from measured ones on average, and anion vacancies' 0.5 eV; any level at which the 4f shell of Er gains or loses an electron is missing, and so is any charge that needs one."}, "notes": ["Charges from +1 to −1 were calculated, in a supercell of 48 atoms whose images lie 10.0 Å apart. There, at one mean-value k-point, away from Γ, VASP relaxed ten defect structures with PBEsol, and then, with r²SCAN+rVV10, the best at each charge that the defect held. A relaxation stops, often at its first step in the second functional, once it is predicted to gain under 4 meV more in the first or 8 meV in the second, and that gain is counted. One that runs out of steps may have up to 50 meV left. The size correction (after Kumagai and Oba) uses a static permittivity of 8.1.", "The 4f electrons of Er are held in the core, so any band edge, level or trapping that they would bring is left out.", "Only the nearest neighbours are listed, so longer bonds may be left out.", "The remaining notes are on the crystal's structure and ground state.", "The gap in r²SCAN+rVV10 is typically 20 to 30% too narrow, by our tests."], "caution": "Some of these results are doubtful; see the notes after them.", "values": {"host_band_gap_eV": 2.7, "stable_charges": [1, 0], "transition_levels": [{"charges": "+1/0", "above_valence_band_eV": 2.65, "below_conduction_band_eV": 0.04, "kind": "shallow donor"}]}, "structure": {"cell": {"a": 5.798}, "sites": [["Mg", "1a", 0, 0, 0], ["Cd", "3c", 0, 0.5, 0.5], ["S", "4e", 0.2435, 0.2435, 0.2435]], "relaxed_in": "r²SCAN+rVV10", "starting_structure": "a calculated one from the Alexandria database"}, "ground_state": {"method": "r²SCAN+rVV10", "program": "our DFT code", "energy_above_hull_meV_per_atom": 17, "magnetic_order": "none"}, "notes_on_the_results": {"notes": ["VASP then ran HSE06 on two of the defect's structures and on the perfect cell, with the atoms held. Those are the states that were stable in r²SCAN or might become so, and the hybrid hasn't tested any other charge. The valence-band top is the perfect cell's highest level, moved by r²SCAN's step from its k-point to the true top, and the gap of 2.7 eV is HSE06's by our DFT code.", "As the Fermi level rises through the gap, the defect's charge goes from +1 to 0. (+1/0) is shallow: no deeper state of its electron was found, and a hydrogen-like model with a calculated band mass of 0.2 free-electron masses binds it by roughly 0.042 eV. No negative state was found to be stable in the gap.", "Counting from the valence-band top, the study from r²SCAN+rVV10's energies, in the same gap, has (+1/0) shallow, about 0.042 eV from the conduction-band bottom by a hydrogen-like model.", "At a charge of +1, it has 4 S at 2.58 Å, where Cd had 4 S at 2.53 Å.", "A shallow level's depth isn't the hybrid's own, since the model takes its mass and permittivity from the study in r²SCAN. HSE06 often makes so wide a gap too narrow, by a few tenths of an eV or, in the widest, by over 2 eV, so levels may lie further from one edge or both than is given, and one just inside the true gap may be missed."]}, "run_times": {"this_property": ["Our DFT code, r²SCAN single point, 2 runs (8 atoms): 6 s (54 k-points) and 8 s (256 k-points) on 4 vCPUs (AMD EPYC).", "Our DFT code, r²SCAN single point with band energies, 3 runs (8 atoms): from 7 s (54 k-points, bands at 2 k-points) to 9 s (54 k-points, bands at 19 k-points) on 4 vCPUs (AMD EPYC), summing to 24 s.", "Our DFT code, HSE06 single point (8 atoms, 54 k-points): 14 s on 16 vCPUs (AMD EPYC).", "Our DFT code, r²SCAN DFPT Γ-point phonons, permittivity and Born charges with their ground state (8 atoms, 5×5×5 k-mesh, further k-points of its own for the field's response): 25 s on 16 vCPUs (AMD EPYC).", "pydefect, finite-size charge corrections, 10 runs: 2 to 3 s each on 4 vCPUs (AMD EPYC), summing to 21 s.", "Its runs, timed or not, include those on the perfect crystal, and the semilocal search for the defect's structures."]}}